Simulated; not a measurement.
{"formula": "Zn3In2Se6", "space_group": "R3", "property": "self-trapping of a carrier as a small polaron", "of": {"carrier": "hole"}, "method": {"name": "r²SCAN+rVV10 supercell at one k-point, searched from several distortions in PBEsol, with the carrier's self-interaction avoided by taking its energy from an orbital of the distorted, neutral cell and its forces from a run with a twentieth of it, and corrected for the cell's size", "program": "VASP 6.6.1, with our DFT code for the permittivities, and pydefect 0.10.1 for the correction", "known_error": "In 34 cases in oxides and halides, of which only three were free holes, it agreed with measurement on whether a carrier traps itself."}, "notes": ["A starting distortion around a single atom was calculated for Se, and for no other element. A lower state may have been missed, since the starting structures covered three of the four sites of Se.", "The remaining notes are on the crystal's structure and ground state.", "The gap in r²SCAN+rVV10 is typically 20 to 30% too narrow, by our tests."], "structure": {"cell": {"a": 6.956, "c": 19.848}, "sites": [["Zn", "9b", 0.0016, 0.3139, 0], ["In", "3a", 0, 0, 0.1632], ["In", "3a", 0, 0, 0.4964], ["Se", "3a", 0, 0, 0.2957], ["Se", "3a", 0, 0, 0.6279], ["Se", "3a", 0, 0, 0.9503], ["Se", "9b", 0.0363, 0.3699, 0.456]], "relaxed_in": "r²SCAN+rVV10", "starting_structure": "a calculated one, made by putting other elements into a structure from the Materials Project or the Crystallography Open Database and relaxing it with the learned potential PET-OMat"}, "values": {"trapping_energy_eV": 0.0}, "ground_state": {"method": "r²SCAN+rVV10", "program": "our DFT code", "energy_above_hull_meV_per_atom": 19, "magnetic_order": "none"}, "notes_on_the_results": {"notes": ["The supercell has 55 atoms, and its images lie 10.4 Å apart. In that cell, at one mean-value k-point, away from Γ, VASP relaxed five starting distortions with PBEsol, in which none bound the hole, and then the likeliest of them with r²SCAN+rVV10. In r²SCAN+rVV10, at that k-point, the undistorted cell's highest filled orbital is 83% on Se and 12% on Zn, counting only what lies within spheres about the atoms. The hole's level is the energy of the highest filled orbital of the distorted, neutral cell.", "A localised hole is only metastable, and costs 0.06 eV more than a free one at the valence-band top. So the trapping energy is given as 0, though that cost is within this method's error. Its level lies 0.34 eV above that edge, and the distortion costs 0.40 eV.", "57% of its orbital is on one Se, with 16% in all on two more Se nearby. The first Se's 3 bonds to Zn, of 2.39 Å, lengthen by 0.06 Å. The Se moves 0.34 Å relative to those neighbours.", "These energies already include pydefect's correction for the cell's small size, mostly for the ions' polarisation beyond it. It lowers the hole's energy by 0.10 eV and deepens its level by 0.19 eV, but those parts depend on the supercell, and only the totals belong to the crystal. The correction uses a high-frequency permittivity of 6.7, and a static permittivity of 9.7 to 11.1 by axis."]}, "run_times": {"this_property": ["Our DFT code, r²SCAN single point, 2 runs (11 atoms): 11 s (50 k-points) and 24 s (162 k-points) on 4 vCPUs (AMD EPYC).", "Our DFT code, r²SCAN single point with band energies, 3 runs (11 atoms, 50 k-points): from 11 s (bands at 3 k-points) to 23 s (bands at 40 k-points) on 4 vCPUs (AMD EPYC), summing to 49 s.", "Our DFT code, r²SCAN DFPT Γ-point phonons, permittivity and Born charges with their ground state (11 atoms, 98 k-points, further k-points of its own for the field's response): 72 s on 16 vCPUs (AMD EPYC).", "pydefect, finite-size charge corrections: 5 s on 4 vCPUs (AMD EPYC)."]}}